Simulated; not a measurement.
{"formula": "W2As3", "space_group": "C2/m", "property": "surface energy and work function", "of": {"face": "(2 0 -1)", "terminations": ["As, with W at 1.51 Å beneath it as cut", "As, with As at 1.83 Å beneath it as cut"]}, "method": {"name": "r²SCAN on a slab", "program": "dft", "known_error": "In our r²SCAN tests, work functions were 0.2 eV too low on average and up to 0.7 (37 faces of 16 crystals), and five elements' mean surface energies within 21% of measurement; compounds' are untested."}, "notes": ["The surface stress is rough: in our test on one face of a metal, it went from 0.8 to 1.9 N/m with the mesh and the thickness.", "The cut isn't flat, but goes round some atoms.", "The cut breaks 15.1 W–As (2.58 to 2.62 Å), 3.8 As–As (2.49 Å) and 3.8 W–W (3.30 Å) bonds per nm², besides 3.8 As–As (2.92 Å) contacts, for the two new faces together.", "The slab's two sides differ, so its energy and stress are their means, and any pair of numbers is in the order of the terminations.", "The slab is bare and stoichiometric. A learned potential (PET-OMat) chose its cut and starting positions, from which r²SCAN relaxed it, with its middle held. A reconstruction may have been missed, and no other thickness was tried.", "The values leave out spin–orbit coupling."], "caution": "Some of these results are doubtful; see the notes after them.", "structure": {"cell": {"a": 13.346, "b": 3.319, "c": 9.612, "beta": 124.82}, "sites": [["W", "4i", 0.1529, 0, 0.3727], ["W", "4i", 0.2522, 0, 0.1274], ["As", "4i", 0.0854, 0, 0.8135], ["As", "4i", 0.3752, 0, 0.4542], ["As", "4i", 0.3942, 0, 0.8688]], "relaxed_in": "r²SCAN", "starting_structure": "a calculated one from the Materials Project", "slab": {"atoms": 40, "thickness_A": 13.2, "surface_cell": {"a": 6.64, "b": 8.15, "gamma": 78.3}}}, "values": {"mean_surface_energy_J_per_m2": 1.41, "work_function_eV": [5.37, 5.08], "mean_tensile_surface_stress_averaged_over_directions_N_per_m": 1.4, "outer_atoms_move_out_from_slab_middle_A": [{"As": -0.13}, {"As": {"least": -1.29, "greatest": -0.02}}]}, "ground_state": {"method": "r²SCAN", "program": "dft", "energy_above_hull_meV_per_atom": 0, "magnetic_order": "none"}, "notes_on_the_results": {"notes": ["Relaxing forms new As–As bonds of 2.50 Å in place of severed ones, and doubles the face's cell.", "It moves As atoms by up to 2.3 Å, so the values are of a face that has rearranged, and may no longer end as it was cut.", "Another cut of this face gives 1.47 J/m², as the mean of its two sides."]}, "run_times": {"this_property": ["The learned potential PET-OMat, first guess at the structure, which DFT may not use (10 atoms): 8 s on 4 vCPUs (Intel Xeon).", "The learned potential PET-OMat, screening and relaxations of candidate slabs, 3 runs (at most 112 atoms): from 29 s (1 face) to 4.2 min (15 faces) on 16 vCPUs, summing to 5.5 min.", "r²SCAN relaxation in a fixed cell, 4 runs (cell with vacuum): from 53 s (20 atoms, 66 k-points, 6 steps) to 2.6 min (40 atoms, 30 k-points, 6 steps) on 16 vCPUs, summing to 5.6 min.", "r²SCAN single point, 2 runs: 1.9 min (10 atoms, 1,224 k-points) and 2.9 min (30 atoms, 102 k-points, cell with vacuum) on 4 vCPUs (Intel Xeon).", "r²SCAN single point, 6 runs: from 39 s (10 atoms, 1,190 k-points) to 2.5 min (40 atoms, 63 k-points, cell with vacuum) on 16 vCPUs (AMD EPYC), summing to 7.6 min.", "Together these used 5.3 vCPU-hours.", "These runs were for 4 cuts of its faces together."]}}